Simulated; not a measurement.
{"molecule": "Rh(allyl)2", "what": "The cross section and rate for the ionisation of bis(allyl)rhodium by electrons, with its polarisability, in the gas", "formula": "C6H10Rh", "ligands": {"allyl": "allyl"}, "about": "Each species is calculated as one molecule in vacuum, in its lowest form found. Molecules are chosen to fill series, and some have never been made.", "series": ["The ions of M(allyl)2, in the gas", "The ions of RhX2, in the gas", "The ions of Rh(allyl)ₙ, in the gas"], "method": {"structure": "The lowest form found of the neutral, a doublet, from starts that the learned potential OrbMol-v2 proposed. It was relaxed in ωB97X-D3(BJ), in PySCF.", "cross_section": "The binary-encounter-Bethe (BEB) model of Kim and Rudd (Phys. Rev. A 50, 3954), a formula with no fitted constant, on the binding and kinetic energies of Hartree–Fock orbitals from PySCF 2.15.1. Those are in def2-TZVP. The level with the largest share (61%) of the orbital that ωB97X-D3(BJ)'s ion lacks is moved to ωB97M-V's vertical ionisation energy, as is any that lies above that, and the others keep Hartree–Fock's energies, which are often too deep. The rates depend strongly on those levels, so they're rougher than the peak. It's the total over all the ions that a collision gives, but leaves out excitation followed by autoionisation. Orbitals of like energies are listed together. Atoms beyond Ne have that basis uncontracted, and SBKJC core potentials, after Huo and Kim (Chem. Phys. Lett. 319, 576). Ionisation from those cores is left out.", "on_G₀W₀'s_levels": "The same sum, on ωB97X-D3(BJ)'s orbitals in that basis, with their binding energies from PySCF's G₀W₀ (density-fitted, by analytic continuation), and with no level moved. Each estimates a band of the photoelectron spectrum, without spin–orbit coupling, though beyond about 20 eV a real band often breaks up into satellites. Levels that DFT puts deeper than 40 eV only keep DFT's energies, and are marked so. A level's make-up is Löwdin's, in the free atoms' orbitals. Each spin has levels of its own, which only roughly stand for the ion's multiplets.", "dipole_and_polarisability": "ωB97M-V without its VV10 term, in PySCF, with all electrons in x2c-TZVPPall and diffuse functions. The polarisability is the electronic part alone, from the dipole in small static fields."}, "checks_against_measurements": ["On 1 measured peak cross section of a transition metal's compound, BEB on Hartree–Fock's levels is off by 0.30 Å² (2.0%), but that is too few to judge. BEB on G₀W₀'s levels is off by 9.7%.", "The rates, and the cross sections away from the peak, aren't checked.", "On 23 measured first photoelectron bands of transition metals' compounds (mostly closed shells), G₀W₀ is off by a mean of 0.25 eV (2.6%) and at most 0.7 eV, which passes the limit of 5% that was set beforehand. Their deeper levels aren't checked.", "On 16 measured polarisabilities (of hydrides, halides, three metallocenes and OsO4), ωB97M-V is off by a mean of 0.31 Å³ (3.6%), which passes the limit of 6% that was set beforehand, as do its trends. It had no case like this one, so this counts as unchecked."], "doubts": ["Some of these results are doubtful; see the notes after them."], "vertical_ionisation_energy_eV": {"ωB97M-V": 7.38, "PBE0-D3(BJ)": 7.33, "r²SCAN-D4": 7.24, "B2GP-PLYP-D3(BJ)": 7.38, "CCSD(T)": 7.27}, "Hartree–Fock_orbitals_[binding_eV,kinetic_eV,electrons]": [[7.3, 29.8, 1, "moved to the ionisation energy"], [8.5, 30.8, 1], [9.2, 59.4, 1], [10.1, 58.5, 1], [10.3, 62.3, 1], [10.5, 44.3, 1], [10.8, 36.6, 1], [11.3, 39.2, 1], [11.4, 50.6, 1], [11.5, 69.0, 2], [12.0, 72.2, 1], [12.7, 68.3, 1], [12.9, 31.6, 2], [14.3, 31.1, 5], [14.4, 38.0, 1], [15.3, 32.6, 2], [16.0, 31.9, 4], [17.8, 28.7, 4], [20.7, 32.6, 4], [24.8, 37.9, 4], [29.3, 40.0, 3], [29.7, 38.9, 1], [62.3, 65.3, 2], [64.5, 64.6, 2], [65.7, 65.1, 2], [100.6, 43.3, 1], [102.7, 43.2, 1], [305.7, 435.9, 12]], "BEB_cross_section_Å²": {"8 eV": 0.0868, "10 eV": 0.58, "12 eV": 1.51, "15 eV": 3.57, "20 eV": 7.72, "30 eV": 13.9, "50 eV": 19.0, "70 eV": 20.1, "100 eV": 19.7, "200 eV": 15.8, "500 eV": 9.35, "1000 eV": 5.69}, "its_peak": {"eV": 75, "Å²": 20.2}, "BEB_rate_coefficient_for_Maxwellian_electrons_m³_per_s": {"kT = 2 eV": {"value": 8.6e-16, "with_the_methods'_highest_and_lowest_ionisation_energies": [8.6e-16, 9e-16]}, "kT = 3 eV": {"value": 5.4e-15, "with_the_methods'_highest_and_lowest_ionisation_energies": [5.4e-15, 5.6e-15]}, "kT = 5 eV": {"value": 3e-14, "with_the_methods'_highest_and_lowest_ionisation_energies": [3e-14, 3.1e-14]}, "kT = 10 eV": {"value": 1.4e-13, "with_the_methods'_highest_and_lowest_ionisation_energies": [1.4e-13, 1.5e-13]}}, "on_G₀W₀'s_levels": {"G₀W₀_levels_[binding_eV,kinetic_eV,electrons,make-up]": [[7.4, 37.3, 1, "81% C 2p"], [7.6, 61.4, 1, "72% Rh 4d"], [8.0, 62.8, 1, "74% Rh 4d"], [8.3, 38.4, 1, "74% C 2p, 22% Rh 4d"], [8.3, 67.6, 1, "84% Rh 4d"], [8.8, 68.0, 2, "85% Rh 4d"], [9.2, 68.1, 1, "85% Rh 4d"], [9.5, 66.5, 1, "78% Rh 4d"], [10.1, 50.7, 1, "50% C 2p, 47% Rh 4d"], [10.4, 50.4, 1, "52% C 2p, 45% Rh 4d"], [10.5, 33.6, 2, "86% C 2p"], [11.9, 30.1, 2, "72% C 2p, 20% H 1s"], [13.2, 32.6, 6, "62% C 2p, 33% H 1s"], [13.8, 31.6, 2, "60% C 2p, 22% H 1s"], [14.6, 32.0, 4, "69% C 2p, 24% H 1s"], [16.2, 28.7, 4, "62% C 2p, 27% H 1s"], [18.5, 33.2, 4, "35% C 2p, 32% H 1s"], [21.5, 38.9, 4, "48% C 2s, 24% C 2p"], [25.0, 40.5, 4, "66% C 2s"], [56.0, 65.3, 4, "99% Rh 4p", "DFT's"], [56.8, 65.2, 2, "98% Rh 4p", "DFT's"], [89.6, 43.9, 2, "96% Rh 4s", "DFT's"], [279.8, 435.5, 12, "99% C 1s", "DFT's"]], "BEB_cross_section_Å²": {"8 eV": 0.107, "10 eV": 1.11, "12 eV": 2.68, "15 eV": 5.59, "20 eV": 10.8, "30 eV": 17.9, "50 eV": 23.3, "70 eV": 24.3, "100 eV": 23.5, "200 eV": 18.5, "500 eV": 10.9, "1000 eV": 6.58}, "its_peak": {"eV": 70, "Å²": 24.3}, "BEB_rate_coefficient_for_Maxwellian_electrons_m³_per_s": {"kT = 2 eV": 1.4e-15, "kT = 3 eV": 8.5e-15, "kT = 5 eV": 4.3e-14, "kT = 10 eV": 1.9e-13}, "agreement": "Its first level, at 7.39 eV, is within 1% of ωB97M-V's vertical ionisation energy without its spin–orbit shift. Its peak is 20% above that on Hartree–Fock's levels, and its rate at kT = 3 eV is 56% above theirs."}, "in_ωB97M-V": {"dipole_moment_D": 0.41, "mean_polarisability_Å³": 16.4}, "atoms_in_ωB97X-D3(BJ)_Å": "Rh 0.000 0.000 0.000; C 0.615 -1.350 -1.556; C 1.406 -1.518 -0.389; C 0.766 -1.824 0.841; H -0.258 -1.992 -1.721; H 1.088 -0.970 -2.467; H 2.446 -1.169 -0.385; H 1.355 -1.807 1.764; H -0.096 -2.500 0.855; C -1.469 0.584 1.457; C -1.407 1.516 0.389; C -1.617 1.060 -0.939; H -2.210 -0.223 1.437; H -1.161 0.904 2.458; H -0.959 2.503 0.557; H -2.368 0.288 -1.140; H -1.425 1.745 -1.772", "notes_on_the_results": {"doubts": ["In ωB97M-V, Rh(allyl)2⁺ at the neutral's structure is a mixture of spins (⟨S²⟩ is 0.38, against 0.00 for a pure singlet), and no energy is corrected for that."]}, "run_times": ["ωB97X-D3(BJ) relaxations of a neutral species, with its vibrations, and its single points in four functionals and with spin–orbit coupling, and its ions at that structure, its Hartree–Fock orbitals and its dipole in small fields, in PySCF (17 atoms): 1,501 s on 8 vCPUs (AMD EPYC).", "ωB97X-D3(BJ) single points of a neutral and its cation, with the neutral's Hartree–Fock orbitals and G0W0 levels, in PySCF (17 atoms): 292 s on 8 vCPUs (Intel Xeon)."]}